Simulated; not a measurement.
{"formula": "Ni2PdAsTe", "space_group": "P2_1/m", "property": "relaxed structure and formation energy", "method": {"name": "r²SCAN", "program": "dft", "known_error": "On compounds other than oxides and halides in our tests, it missed measured formation enthalpies by 0.06 eV per atom and volumes by 1.6% on average. Its competing phases and elements may have used any of our builds. Put on one zero, their energies agreed within 0.13 meV per atom in nine of ten, but about one magnetic run in fifty ended in another state."}, "notes": ["A learned potential took the relaxation's first steps, and DFT finished it. No distortion of lower symmetry was looked for, except any that an order of spins or orbitals brings, so the crystal may be unstable against one.", "The values with spin–orbit coupling rest on a further run, with no atom moved. All the others leave it out.", "The hull is built from a list of measured and predicted phases of these elements, in the same method. Most of those were relaxed by a learned potential and then loosely by DFT, which in a few left the potential's cell as it was.", "In our tests the cohesive energies of 22 transition metals missed by 0.4 eV per atom on average, and a compound carries its elements' errors in proportion.", "The states at the Fermi level are averaged over about 0.1 eV.", "A label such as Ni1 counts that element's sites, in the structure's order.", "Our list of phases has no other structure of this formula, so none was compared."], "values": {"formation_energy_eV_per_atom": -0.28, "energy_above_hull_meV_per_atom": 29, "cohesive_energy_eV_per_atom": 3.99, "band_gap_eV": 0.0, "states_at_fermi_level_per_eV_per_atom": 0.56, "unenhanced_sommerfeld_coefficient_mJ_per_K2_per_mol_of_atoms": 1.32, "density_g_per_cm3": 8.42, "volume_Å3_per_atom": 16.82, "magnetic_order": "none", "formation_energy_with_spin_orbit_eV_per_atom": -0.274, "band_gap_with_spin_orbit_eV": 0.0, "states_at_fermi_level_with_spin_orbit_per_eV_per_atom": 0.57, "dimensions_of_bonding": 3, "is_polar": false, "nearest_neighbours_Å": {"Ni–As": 2.3, "Pd–As": 2.48, "Ni–Te": 2.5}, "neighbours": {"Ni1": "1 As at 2.30 Å, 3 Te (1 at 2.50 and 2 at 2.52 Å), 4 Ni (2 at 2.63 and 2 at 2.74 Å) and 1 Pd at 2.80 Å [NiAsTe₃ tetrahedron, angles 97 to 118°]", "Ni2": "3 As (1 at 2.33 and 2 at 2.37 Å), 1 Te at 2.60 Å, 4 Ni (2 at 2.63 and 2 at 2.68 Å) and 3 Pd (2 at 2.78 and 1 at 2.79 Å) [NiAs₃Te tetrahedron, angles 106 to 112°]", "Pd": "3 As (1 at 2.48 and 2 at 2.71 Å), 4 Ni (2 at 2.78, 1 at 2.79 and 1 at 2.80 Å), 2 Te at 2.86 Å and 2 Pd at 2.92 Å [1 more As at 3.46 Å]", "As": "4 Ni (1 at 2.30, 1 at 2.33 and 2 at 2.37 Å) and 3 Pd (1 at 2.48 and 2 at 2.71 Å)", "Te": "4 Ni (1 at 2.50, 2 at 2.52 and 1 at 2.60 Å) and 2 Pd at 2.86 Å"}, "lowest_mixture_of_other_formulas": [{"formula": "Ni11As8", "space_group": "P4_12_12", "share_of_atoms": 0.386, "formation_energy_eV_per_atom": -0.309, "structure_is_from": "the Materials Project"}, {"formula": "Pd3Te2", "space_group": "R32", "share_of_atoms": 0.333, "formation_energy_eV_per_atom": -0.398, "structure_is_from": "OQMD"}, {"formula": "Ni5AsTe2", "space_group": "I4/mmm", "share_of_atoms": 0.267, "formation_energy_eV_per_atom": -0.198, "structure_is_from": "Alexandria"}, {"formula": "Ni12As5", "space_group": "I4/m", "share_of_atoms": 0.014, "formation_energy_eV_per_atom": -0.224, "structure_is_by_analogy": true}], "energy_above_that_mixture_meV_per_atom": 29}, "structure": {"cell": {"a": 5.908, "b": 3.78, "c": 7.542, "beta": 93.12}, "sites": [["Ni", "2e", 0.0061, 0.25, 0.132], ["Ni", "2e", 0.9919, 0.25, 0.6253], ["Pd", "2e", 0.3522, 0.25, 0.4018], ["As", "2e", 0.7657, 0.25, 0.362], ["Te", "2e", 0.7133, 0.25, 0.8801]], "relaxed_in": "r²SCAN", "before_relaxation": {"source": "a calculated one from the Alexandria database", "space_group": "P2_1/m", "cell": {"a": 5.995, "b": 3.782, "c": 7.549, "beta": 92.11}, "sites": [["Ni", "2e", 0.0079, 0.25, 0.1259], ["Ni", "2e", 0.9884, 0.25, 0.6274], ["Pd", "2e", 0.3532, 0.25, 0.4016], ["As", "2e", 0.7654, 0.25, 0.3608], ["Te", "2e", 0.7056, 0.25, 0.882]]}}, "notes_on_the_results": {"notes": ["Through its 1 As and 3 Te, Ni1 shares edges with 4 Ni and 1 Pd, and corners with 4 Ni (Ni–As/Te–Ni 97 to 107°) and 7 Pd. Through its 3 As and 1 Te, Ni2 shares edges with 4 Ni and 3 Pd, and corners with 4 Ni (Ni–As/Te–Ni 97 to 107°) and 5 Pd. Through its 3 As and 2 Te, Pd shares edges with 4 Ni and 4 Pd, and corners with 12 Ni.", "The formation energy is relative to ferromagnetic fcc Ni, fcc Pd (ferromagnetic in r²SCAN, unlike the real metal; the moments lower that metal by about 10 meV per Pd atom), black As (not its usual form) and trigonal Te.", "No lower state came from starting with parallel or opposed spins. The first, coarse run had moments, which died in the relaxation."]}, "run_times": {"relaxation_and_ground_state": ["The learned potential PET-OMat, first guess at the structure, which DFT may not use (10 atoms): 5 s on 4 vCPUs (AMD EPYC).", "r²SCAN single point, 4 runs (10 atoms): from 24 s (60 k-points, spin-polarised) to 28 s (224 k-points, light settings) on 4 vCPUs (Intel Xeon), summing to 1.7 min.", "r²SCAN single point, 9 runs: from 5 s (10 atoms, 192 k-points, spin-polarised, light settings) to 70 s (20 atoms, 96 k-points, spin-polarised, light settings) on 16 vCPUs, summing to 3.3 min.", "r²SCAN relaxation, 2 runs (10 atoms, 240 k-points, spin-polarised, 8 steps): 38 to 56 s each on 16 vCPUs (Intel Xeon).", "r²SCAN single point with band energies (10 atoms, 280 k-points, bands at 371 k-points): 28 s on 16 vCPUs (Intel Xeon).", "r²SCAN single point with density of states (10 atoms, 120 k-points, 960-point k-mesh for the density of states): 30 s on 16 vCPUs (Intel Xeon).", "r²SCAN+SOC single point with density of states (10 atoms, 120 k-points, 960-point k-mesh for the density of states): 58 s on 16 vCPUs (Intel Xeon).", "Together these used 1.9 vCPU-hours."]}}